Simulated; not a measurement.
{"formula": "BaAu3As3", "space_group": "Pm-3n", "property": "Bader charges", "method": {"name": "r²SCAN+rVV10, with Bader's analysis of the density", "program": "our DFT code", "known_error": "In our tests on over 100 crystals, our DFT code's and VASP's mean charges of an element differed by 0.01 e in the median, and by about 0.3 e at most, in perchlorates, where our DFT code's match a calculation with all the electrons."}, "notes": ["A Bader charge is not an oxidation state: in a salt it's usually smaller, and in an alloy it also counts how the atoms share the space.", "Our own script averages the atoms' charges, and gives any maximum of the density on a bond between two like atoms of a non-metal or metalloid to those atoms.", "Electrons between the atoms, as in an electride, count as an atom's unless the density has a maximum there.", "The values leave out spin–orbit coupling."], "structure": {"cell": {"a": 7.082}, "sites": [["Ba", "2a", 0, 0, 0], ["Au", "6c", 0.25, 0, 0.5], ["As", "6d", 0.25, 0.5, 0]], "relaxed_in": "r²SCAN+rVV10", "starting_structure": "a calculated one from the Alexandria database"}, "values": {"mean_charges_e": {"Ba": 1.5, "Au": -0.49, "As": -0.02}, "mean_basin_volumes_Å3": {"Ba": 30.4, "Au": 26.5, "As": 22.5}}, "ground_state": {"method": "r²SCAN+rVV10", "program": "our DFT code", "energy_above_hull_meV_per_atom": 133, "magnetic_order": "none"}, "run_times": {"this_property": ["Our DFT code, r²SCAN+rVV10 single point with Bader charges (14 atoms, 256 k-points): 58 s on 4 vCPUs (Intel Xeon)."]}}